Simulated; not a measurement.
{"what": "The passage of one Fe atom through monolayer h-BN with a divacancy.", "series": ["Metals through monolayer h-BN with a divacancy (the metal changes)", "Fe through openings in monolayer h-BN (the opening changes)", "Fe through sheets with a divacancy (the sheet changes)"], "method": "Plane-wave PAW DFT in our DFT code, with a smooth cutoff about 510 eV, Gaussian smearing of 0.01 eV, a dipole correction and a search for lower electronic states at each minimum and top. Structures, and every value that names no other method, are from r²SCAN+rVV10 on Γ alone, at its own lattice constant. The values of HSE06+rVV10, rev-vdW-DF2, RPBE are single points at those structures, and not their own minima or saddles. HSE06's rVV10 has our DFT code's own fitted damping. RPBE has no dispersion. The periodic cell is neutral, with one guest, and the sheet free-standing, with no substrate, metal film or field. Energies are static, with no zero-point or thermal terms, and with collinear spin and no spin–orbit coupling.", "search": "The learned potential PET-MAD-S 1.6 proposed the structures: it dropped the atom on up to ten spots of each face (or of one, where they're alike) and put it at 16 random places in the sheet, all within 2.5 Å of the defect's middle, and relaxed 1 way through, of which 1 had its minima relaxed in DFT. The minima and tops given here were then relaxed in r²SCAN+rVV10, with every atom free and the cell fixed, the tops by a climbing elastic band. The atom was also dropped into the widest channel in r²SCAN+rVV10 itself. The path is the lowest over all those hops, which may be joined through copies by symmetry. Hops that looked far lower than the highest weren't climbed. No path was tried on which the atom stays behind in place of one of the sheet's, so a lower route may exist.", "lab_check": "The barriers are unchecked, as we found no measured one for a metal's passage through a known opening. Against related measurements, mostly on supported sheets or bulk crystals, r²SCAN+rVV10 missed two of our marks. Taking a top under the free atom's energy plus 0.3 eV as passable, it gave 4 of 5 reported outcomes (3 of them inferred with DFT's help), but not the only one that was blocked, Au at bilayer silica. For K on graphene it gave a binding 46% (0.46 eV) stronger, and a height just over 7% lower, than those on graphite, against marks of 25% and 7%. It met our marks on 6 bond lengths in graphene's holes (1.2% off on average; 4 are EXAFS fits of N-doped carbon powders) and on adatoms' sites and magnetism (5 of 6 right, but not Co's site).", "known_errors": "The search can miss a lower path or minimum. A second one, with other random starts and twice the effort, moved 5 of 58 random cases' barriers by over 0.1 eV: one down by 0.4 eV (53%), and four up by 8 to 14%. Another learned potential led DFT to a barrier over 0.1 eV lower in 2 of 27 (by 4 to 5%), and to such a deeper minimum in 1 of 28 (by 7% of its binding). Cells about twice as large moved 10 barriers by 0.05 eV on average (1.5% of their mean, but 45% of the smallest), and their binding energies by up to 7%, though the cases that depend most on the k-mesh weren't among them. In 4 cases VASP, on the same structures, differed by up to 0.02 eV in the barrier (at most 8%) and up to 0.13 eV in the binding energy (29% of that one).", "definitions": "A minimum counts if the guest has pulled none of the sheet's atoms from its place and lies within 3.3 Å of the defect's axis, or else only where no other was found. A landing is the lowest such one that an atom dropped from that side relaxed into, which can lie within the sheet, or at which the proposed paths stopped at over 0.5 Å from the middle on that side, if the way from there has the same top. A barrier is the path's top over that landing, so it leaves out the energy to get away again afterwards. The binding energy is the free atom's and the empty sheet's, less that of the deepest minimum that counts, which needn't lie on the path. A height is over the sheet's middle plane, as that lies about the atom. The solid metal is bcc Fe.", "empty_sheet": {"cell": "B35N35", "unstrained_lattice_constant_A": 2.499, "faces_are_alike": true, "widest_straight_channel_radius_to_the_nuclei_A": 1.9, "buckling_A": 0.02, "cell_moment_muB": {"r²SCAN+rVV10": 0.0, "HSE06+rVV10": 0.0, "rev-vdW-DF2": 0.0, "RPBE": 0.0}, "highest_filled_and_lowest_empty_level_from_the_upper_vacuum_eV": {"r²SCAN+rVV10": [-6.04, -4.43], "HSE06+rVV10": [-6.59, -4.02]}, "about": "This is the lowest form that was found from starts near the plain cut. One whose atoms have hopped to other sites could be lower.", "largest_move_as_the_opening_relaxed_A": 0.24}, "free_atom_moment_muB": {"r²SCAN+rVV10": 4.0, "HSE06+rVV10": 4.0, "rev-vdW-DF2": 4.0, "RPBE": 4.0}, "outcome": "In r²SCAN+rVV10 the opening holds the atom 7.4 eV more tightly than the perfect sheet does, so getting away costs more than passing.", "energies": {"barrier_from_above_eV": {"r²SCAN+rVV10": 0.16, "HSE06+rVV10": 0.14, "rev-vdW-DF2": 0.22, "RPBE": 0.24}, "binding_energy_eV": {"r²SCAN+rVV10": 7.75, "HSE06+rVV10": 7.32, "rev-vdW-DF2": 7.42, "RPBE": 6.68}, "top_over_the_free_atom_eV": {"r²SCAN+rVV10": -7.59, "HSE06+rVV10": -7.18, "rev-vdW-DF2": -7.2, "RPBE": -6.44}, "deepest_minimum_over_the_solid_metal_eV": {"r²SCAN+rVV10": -2.87}, "top_over_the_solid_metal_eV": {"r²SCAN+rVV10": -2.71}, "deepest_minimum_over_an_adatom_on_the_perfect_sheet_eV": {"r²SCAN+rVV10": -7.36, "HSE06+rVV10": -7.33, "rev-vdW-DF2": -7.13, "RPBE": -6.83}, "top_over_an_adatom_on_the_perfect_sheet_eV": {"r²SCAN+rVV10": -7.2, "HSE06+rVV10": -7.18, "rev-vdW-DF2": -6.91, "RPBE": -6.59}}, "agreement": {"barrier_from_above": "The 4 functionals span 0.10 eV (62% of r²SCAN+rVV10's value), and agree on the sign.", "binding_energy": "The 4 functionals span 1.07 eV (14% of r²SCAN+rVV10's value), and agree on the sign.", "top_over_the_free_atom": "The 4 functionals span 1.15 eV (15% of r²SCAN+rVV10's value), and agree on the sign."}, "landing_from_above": {"height_A": 0.61, "nearest_neighbours_A": {"N": [1.89, 1.89], "B": [2.13, 2.13]}, "guest_hirshfeld_moment_muB": 3.47, "guest_bader_charge_e": 1.02, "largest_move_of_a_sheet_atom_A": 0.38, "cell_moment_muB": {"r²SCAN+rVV10": 4.0, "HSE06+rVV10": 4.0, "rev-vdW-DF2": 4.0, "RPBE": 4.0}, "highest_filled_and_lowest_empty_level_from_the_upper_vacuum_eV": {"r²SCAN+rVV10": [-5.16, -3.74], "HSE06+rVV10": [-5.96, -2.96]}}, "top_of_the_path": {"height_A": -0.0, "nearest_neighbours_A": {"N": [1.85, 1.85], "B": [2.11, 2.11]}, "guest_hirshfeld_moment_muB": 3.38, "guest_bader_charge_e": 1.04, "largest_move_of_a_sheet_atom_A": 0.42, "cell_moment_muB": {"r²SCAN+rVV10": 4.0, "HSE06+rVV10": 4.0, "rev-vdW-DF2": 4.0, "RPBE": 4.0}, "highest_filled_and_lowest_empty_level_from_the_upper_vacuum_eV": {"r²SCAN+rVV10": [-4.98, -3.61], "HSE06+rVV10": [-5.81, -3.12]}, "energy_of_bending_the_sheet_alone_eV": 0.97}, "path": {"about": "From above to below, in r²SCAN+rVV10. Energies count from the landing from above, and the images' include the smearing's entropy.", "steps": [{"minimum_eV": 0.0, "height_A": 0.61, "nearest_neighbours_A": {"N": [1.89, 1.89], "B": [2.13, 2.13]}}, {"hop": "climbed", "top_eV": 0.16, "images_height_A": [0.61, 0.55, -0.0, -0.55, -0.61], "images_eV": [0.0, 0.03, 0.16, 0.03, 0.0], "images_cell_moment_muB": [4.0, 4.0, 4.0, 4.0, 4.0]}, {"minimum_eV": 0.0, "height_A": -0.61, "nearest_neighbours_A": {"N": [1.89, 1.89], "B": [2.13, 2.13]}}], "crosses_this_far_from_the_axis_A": 0.2, "higher_paths_tops_eV": [0.19]}, "structures": {"about": "Cartesian positions in Å, from r²SCAN+rVV10, of the guest and of 24 of the sheet's atoms about its way.", "cell": [[14.996, 0.0, 0.0], [-7.498, 12.987, 0.0], [0.0, 0.0, 14.0]], "empty": ["B -1.95 2.53 0.00", "N -0.71 1.88 0.00", "N -1.90 3.98 0.00", "B 1.90 -3.95 0.00", "B 0.79 -1.63 0.00", "N 1.93 -2.51 0.00", "B 1.81 0.13 0.00", "N 3.14 -0.41 0.00", "B 0.60 2.41 0.00", "N 1.81 1.63 0.00", "B -0.63 4.66 0.00", "N 0.61 3.90 0.00", "B 3.19 -1.84 0.00", "B 4.37 0.33 0.00", "B 3.07 2.43 0.00", "N -4.39 -0.34 0.00", "B -4.35 -1.78 0.00", "N -3.07 -2.48 0.00", "B -3.17 0.42 0.00", "N -1.98 -0.32 -0.01", "N -3.20 1.85 0.00", "B -0.57 -3.87 0.00", "B -1.79 -1.72 0.00", "N -0.51 -2.38 0.00"], "landing_from_above": ["Fe -0.15 0.08 0.78", "B -1.83 2.52 0.22", "N -0.56 1.88 0.34", "N -1.86 3.97 0.09", "B 1.86 -3.97 0.04", "B 0.58 -1.84 0.21", "N 1.84 -2.51 0.13", "B 1.88 0.42 0.23", "N 3.10 -0.34 0.14", "B 0.64 2.58 0.13", "N 1.90 1.84 0.09", "B -0.62 4.70 0.00", "N 0.64 4.01 -0.03", "B 3.10 -1.79 0.12", "B 4.37 0.37 0.05", "B 3.15 2.55 -0.03", "N -4.37 -0.37 0.06", "B -4.39 -1.81 -0.03", "N -3.15 -2.56 -0.07", "B -3.10 0.33 0.20", "N -1.91 -0.45 0.32", "N -3.09 1.79 0.21", "B -0.63 -4.00 -0.06", "B -1.92 -1.84 0.09", "N -0.64 -2.57 0.06"], "top_of_the_path": ["Fe -0.21 0.12 0.00", "B -1.85 2.53 0.19", "N -0.59 1.89 0.40", "N -1.87 3.98 0.16", "B 1.87 -3.97 0.03", "B 0.61 -1.82 0.04", "N 1.86 -2.52 0.06", "B 1.89 0.38 -0.04", "N 3.11 -0.35 -0.05", "B 0.63 2.58 0.25", "N 1.89 1.82 0.12", "B -0.62 4.71 0.17", "N 0.64 4.01 0.18", "B 3.12 -1.80 0.00", "B 4.37 0.37 -0.03", "B 3.14 2.54 0.07", "N -4.38 -0.37 -0.16", "B -4.39 -1.81 -0.17", "N -3.15 -2.56 -0.18", "B -3.11 0.34 -0.19", "N -1.93 -0.43 -0.40", "N -3.10 1.79 0.00", "B -0.63 -3.99 -0.07", "B -1.92 -1.84 -0.25", "N -0.63 -2.54 -0.12"]}, "run_times": ["relaxation with r²SCAN+rVV10 in our DFT code (2 atoms): 4 s on 8 vCPUs (AMD EPYC).", "starting structures, relaxed by the learned potential PET-MAD-S 1.6 (70 atoms): 67 s on 4 vCPUs (AMD EPYC).", "r²SCAN+rVV10 relaxations in our DFT code, with searches for lower electronic states, 21 runs (70 to 71 atoms): 45 to 366 s each on 16 vCPUs (AMD EPYC).", "a search for resting places and paths, by the learned potential PET-MAD-S 1.6 (71 atoms): 192 s on 8 vCPUs (AMD EPYC).", "r²SCAN+rVV10 climbing elastic band in our DFT code, with a search for lower electronic states at its top, 2 runs (71 atoms): 693 to 1,938 s each on 16 vCPUs (AMD EPYC).", "single points in our DFT code, with searches for lower electronic states, by r²SCAN+rVV10, rev-vdW-DF2, RPBE, 4 runs (1 to 71 atoms): 96 to 396 s each on 16 vCPUs (AMD EPYC).", "HSE06+rVV10 single point in our DFT code, started from r²SCAN+rVV10's, with searches for lower electronic states, 4 runs (1 to 71 atoms): 25 to 38 s each on one H200.", "single points in our DFT code, with searches for lower electronic states, by r²SCAN+rVV10 (70 atoms): 103 s on 16 vCPUs (AMD EPYC).", "r²SCAN+rVV10 relaxation of the solid metal in our DFT code (1 atoms): 9 s on 8 vCPUs (AMD EPYC)."]}